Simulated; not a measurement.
{"series": "surface segregation, as the dopant changes (its sublattice: cation sites; crystal: GaP; face: (110); cover: none)", "what_changes": "the dopant", "about": "These values are gathered from the members' own records, and the series may have further members that aren't given here. A pair of members is compared in the methods that have both. The methods disagree on it if two put it in opposite orders, each by more than any stated margin, and it's otherwise too close to tell if one is within that margin. Signs are counted likewise. A percentage is null where the mean size is within the margin. Agreement between methods doesn't show that they're right.", "quantities": [{"quantity": "the segregation energy from a deep layer to the lowest site in the outermost layer of the atoms that it replaces, with any cover left in place, in eV", "methods_and_checks": ["Plane-wave PAW DFT on slabs in the DFT code, with no zero-point terms. The structures were relaxed with r²SCAN+rVV10, and any other method is a single point on those. This sort of step missed our check against measurements. Against 6 measured segregation enthalpies on Si(001) and Ge(001), r²SCAN+rVV10 was off by 0.29 eV on average (53% of their mean size), and too low in 4. On the same structures the error was 0.30 eV (53%) in HSE06-D3(BJ), 0.26 eV (47%) in rev-vdW-DF2, 0.28 eV (51%) in RPBE. Of 9 differences over 0.3 eV between those cases, r²SCAN+rVV10 had the right sign in 8, and was off by 0.39 eV (72%) on average. The references are all one laboratory's, from growth that may not have reached equilibrium, and no compound was checked. RPBE has no dispersion term, so can put a state that dispersion binds, as it does a large adsorbed molecule, far too high. The methods' agreement is therefore also counted without it. "], "members": [{"member": "Al", "r²SCAN+rVV10": 0.19, "HSE06-D3(BJ)": 0.21, "rev-vdW-DF2": 0.23, "RPBE": 0.26, "ωB97M-V": 0.2}, {"member": "B", "r²SCAN+rVV10": -0.16, "HSE06-D3(BJ)": -0.14, "rev-vdW-DF2": -0.05, "RPBE": -0.06, "ωB97M-V": -0.09}, {"member": "Be", "note": "The program warned of one of its states in HSE06-D3(BJ).", "r²SCAN+rVV10": -0.08, "HSE06-D3(BJ)": -0.27, "rev-vdW-DF2": 0.22, "RPBE": 0.21}, {"member": "Cd", "note": "The program warned of one of its states in HSE06-D3(BJ).", "r²SCAN+rVV10": -0.59, "HSE06-D3(BJ)": -0.79, "rev-vdW-DF2": -0.43, "RPBE": -0.47}, {"member": "Ge", "note": "On a finer k-mesh, r²SCAN+rVV10 gives -0.93 eV. The program warned of one of its states in HSE06-D3(BJ).", "r²SCAN+rVV10": -1.01, "HSE06-D3(BJ)": -1.12, "rev-vdW-DF2": -0.84, "RPBE": -0.89}, {"member": "Mg", "note": "The program warned of one of its states in HSE06-D3(BJ).", "r²SCAN+rVV10": -0.44, "HSE06-D3(BJ)": -0.64, "rev-vdW-DF2": -0.23, "RPBE": -0.17}, {"member": "Si", "note": "On a finer k-mesh, r²SCAN+rVV10 gives -0.73 eV. The program warned of one of its states in HSE06-D3(BJ).", "r²SCAN+rVV10": -0.8, "HSE06-D3(BJ)": -0.86, "rev-vdW-DF2": -0.6, "RPBE": -0.66}, {"member": "Zn", "note": "The program warned of one of its states in HSE06-D3(BJ).", "r²SCAN+rVV10": -0.27, "HSE06-D3(BJ)": -0.51, "rev-vdW-DF2": -0.09, "RPBE": -0.12}], "agreement": {"margin": 0.03, "all methods but RPBE": {"on_each_member's_sign": {"agree": 7, "disagree": 1}, "on_each_pair's_order": {"agree": 26, "disagree": 1, "too_close_to_tell": 1}}, "all methods": {"on_each_member's_sign": {"agree": 7, "disagree": 1}, "on_each_pair's_order": {"agree": 26, "disagree": 1, "too_close_to_tell": 1}}, "HSE06-D3(BJ) against r²SCAN+rVV10": {"on_each_member's_sign": {"agree": 8, "disagree": 0}, "on_each_pair's_order": {"agree": 27, "disagree": 1}, "mean_difference": -0.12, "mean_absolute_difference_as_percent_of_the_mean_size": 29.4, "mean_absolute_difference_in_changes_between_members_as_percent_of_their_mean_size": 25.4}, "rev-vdW-DF2 against r²SCAN+rVV10": {"on_each_member's_sign": {"agree": 7, "disagree": 1}, "on_each_pair's_order": {"agree": 27, "disagree": 0, "too_close_to_tell": 1}, "mean_difference": 0.171, "mean_absolute_difference_as_percent_of_the_mean_size": 38.7, "mean_absolute_difference_in_changes_between_members_as_percent_of_their_mean_size": 18.2}, "ωB97M-V against r²SCAN+rVV10": {"on_each_member's_sign": {"agree": 2, "disagree": 0}, "on_each_pair's_order": {"agree": 1, "disagree": 0}, "mean_difference": 0.04, "mean_absolute_difference_as_percent_of_the_mean_size": 22.9, "mean_absolute_difference_in_changes_between_members_as_percent_of_their_mean_size": 17.1}, "RPBE against r²SCAN+rVV10": {"on_each_member's_sign": {"agree": 7, "disagree": 1}, "on_each_pair's_order": {"agree": 28, "disagree": 0}, "mean_difference": 0.158, "mean_absolute_difference_as_percent_of_the_mean_size": 35.6, "mean_absolute_difference_in_changes_between_members_as_percent_of_their_mean_size": 18.6}}}, {"quantity": "the segregation energy from a deep layer to the lowest site in the second outermost layer of the atoms that it replaces, with any cover left in place, in eV", "methods_and_checks": ["Plane-wave PAW DFT on slabs in the DFT code, with no zero-point terms. The structures were relaxed with r²SCAN+rVV10, and any other method is a single point on those. This sort of step missed our check against measurements. Against 6 measured segregation enthalpies on Si(001) and Ge(001), r²SCAN+rVV10 was off by 0.29 eV on average (53% of their mean size), and too low in 4. On the same structures the error was 0.30 eV (53%) in HSE06-D3(BJ), 0.26 eV (47%) in rev-vdW-DF2, 0.28 eV (51%) in RPBE. Of 9 differences over 0.3 eV between those cases, r²SCAN+rVV10 had the right sign in 8, and was off by 0.39 eV (72%) on average. The references are all one laboratory's, from growth that may not have reached equilibrium, and no compound was checked. RPBE has no dispersion term, so can put a state that dispersion binds, as it does a large adsorbed molecule, far too high. The methods' agreement is therefore also counted without it. "], "members": [{"member": "Al", "r²SCAN+rVV10": -0.04, "HSE06-D3(BJ)": -0.05, "rev-vdW-DF2": -0.02, "RPBE": -0.03, "ωB97M-V": -0.05}, {"member": "B", "r²SCAN+rVV10": -0.12, "HSE06-D3(BJ)": -0.17, "rev-vdW-DF2": -0.11, "RPBE": -0.09, "ωB97M-V": -0.13}, {"member": "Be", "note": "The program warned of one of its states in HSE06-D3(BJ).", "r²SCAN+rVV10": 0.06, "HSE06-D3(BJ)": -0.02, "rev-vdW-DF2": 0.14, "RPBE": 0.15}, {"member": "Cd", "note": "The program warned of one of its states in HSE06-D3(BJ).", "r²SCAN+rVV10": -0.26, "HSE06-D3(BJ)": -0.24, "rev-vdW-DF2": -0.25, "RPBE": -0.27}, {"member": "Ge", "note": "On a finer k-mesh, r²SCAN+rVV10 gives -0.35 eV. The program warned of one of its states in HSE06-D3(BJ).", "r²SCAN+rVV10": -0.41, "HSE06-D3(BJ)": -0.5, "rev-vdW-DF2": -0.34, "RPBE": -0.34}, {"member": "Mg", "note": "The program warned of one of its states in HSE06-D3(BJ).", "r²SCAN+rVV10": -0.23, "HSE06-D3(BJ)": -0.21, "rev-vdW-DF2": -0.19, "RPBE": -0.19}, {"member": "Si", "note": "On a finer k-mesh, r²SCAN+rVV10 gives -0.49 eV. The program warned of one of its states in HSE06-D3(BJ).", "r²SCAN+rVV10": -0.54, "HSE06-D3(BJ)": -0.58, "rev-vdW-DF2": -0.48, "RPBE": -0.5}, {"member": "Zn", "note": "The program warned of one of its states in HSE06-D3(BJ).", "r²SCAN+rVV10": -0.03, "HSE06-D3(BJ)": -0.04, "rev-vdW-DF2": 0.01, "RPBE": 0.01}], "agreement": {"margin": 0.03, "all methods but RPBE": {"on_each_member's_sign": {"agree": 5, "disagree": 0, "too_close_to_tell": 3}, "on_each_pair's_order": {"agree": 24, "disagree": 0, "too_close_to_tell": 4}}, "all methods": {"on_each_member's_sign": {"agree": 5, "disagree": 0, "too_close_to_tell": 3}, "on_each_pair's_order": {"agree": 24, "disagree": 0, "too_close_to_tell": 4}}, "HSE06-D3(BJ) against r²SCAN+rVV10": {"on_each_member's_sign": {"agree": 6, "disagree": 0, "too_close_to_tell": 2}, "on_each_pair's_order": {"agree": 24, "disagree": 0, "too_close_to_tell": 4}, "mean_difference": -0.03, "mean_absolute_difference_as_percent_of_the_mean_size": 18.9, "mean_absolute_difference_in_changes_between_members_as_percent_of_their_mean_size": 20.7}, "rev-vdW-DF2 against r²SCAN+rVV10": {"on_each_member's_sign": {"agree": 6, "disagree": 0, "too_close_to_tell": 2}, "on_each_pair's_order": {"agree": 26, "disagree": 0, "too_close_to_tell": 2}, "mean_difference": 0.0413, "mean_absolute_difference_as_percent_of_the_mean_size": 19.5, "mean_absolute_difference_in_changes_between_members_as_percent_of_their_mean_size": 13.2}, "ωB97M-V against r²SCAN+rVV10": {"on_each_member's_sign": {"agree": 2, "disagree": 0}, "on_each_pair's_order": {"agree": 1, "disagree": 0}, "mean_difference": -0.01, "mean_absolute_difference_as_percent_of_the_mean_size": 12.5, "mean_absolute_difference_in_changes_between_members_as_percent_of_their_mean_size": 0.0}, "RPBE against r²SCAN+rVV10": {"on_each_member's_sign": {"agree": 6, "disagree": 0, "too_close_to_tell": 2}, "on_each_pair's_order": {"agree": 26, "disagree": 0, "too_close_to_tell": 2}, "mean_difference": 0.0387, "mean_absolute_difference_as_percent_of_the_mean_size": 19.5, "mean_absolute_difference_in_changes_between_members_as_percent_of_their_mean_size": 15.0}}}]}